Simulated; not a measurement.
{"formula": "Nb4C2AsP", "space_group": "P-6m2", "property": "Bader charges", "method": {"name": "r²SCAN, with Bader's analysis of the density", "program": "our DFT code", "known_error": "In our tests on over 100 crystals, our DFT code's and VASP's mean charges of an element differed by 0.01 e in the median, and by about 0.3 e at most, in perchlorates, where our DFT code's match a calculation with all the electrons."}, "notes": ["Sites are numbered by element in the order of the structure's list, and are given only where an element's atoms differ by 0.05 e or more.", "A Bader charge is not an oxidation state: in a salt it's usually smaller, and in an alloy it also counts how the atoms share the space.", "Our own script averages the atoms' charges, and gives any maximum of the density on a bond between two like atoms of a non-metal or metalloid to those atoms.", "Electrons between the atoms, as in an electride, count as an atom's unless the density has a maximum there."], "structure": {"cell": {"a": 3.321, "c": 11.736}, "sites": [["Nb", "2g", 0, 0, 0.3528], ["Nb", "2h", "1/3", "2/3", 0.159], ["C", "2i", "2/3", "1/3", 0.254], ["As", "1a", 0, 0, 0], ["P", "1d", "1/3", "2/3", 0.5]], "relaxed_in": "r²SCAN", "starting_structure": "a calculated one from the Open Quantum Materials Database"}, "values": {"mean_charges_e": {"Nb": 1.52, "C": -1.86, "As": -1.11, "P": -1.27}, "charges_of_unlike_sites_e": {"Nb1": 1.55, "Nb2": 1.5}, "mean_basin_volumes_Å3": {"Nb": 12.3, "C": 11.9, "As": 20.4, "P": 18.8}}, "ground_state": {"method": "r²SCAN", "program": "our DFT code", "energy_above_hull_meV_per_atom": 6, "magnetic_order": "none"}, "run_times": {"this_property": ["Our DFT code, r²SCAN single point with Bader charges (8 atoms, 1,125 k-points): 25 s on 4 vCPUs (AMD EPYC)."]}}